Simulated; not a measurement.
{"formula": "CuCNH2S2", "space_group": "P2_12_12_1", "property": "orbital make-up of the electronic states", "method": {"name": "r²SCAN, with Löwdin's projections of the states", "program": "our DFT code", "known_error": "In our tests on 61 crystals, our DFT code and VASP agreed within 0.05 eV on a centre and 1 point on a share nine times in ten, but another choice of orbitals often changes a share by 10 to 60% of itself, and typically moves a centre by 0.1 eV, or by 0.3 for an early metal's d and 0.7 for a metal's p."}, "notes": ["Our DFT code projects the states on free atoms' orbitals, made orthogonal by Löwdin's method, and our own script averages over energy, so counts and shares are approximate.", "A shell's centre is the mean energy of the middle 80% of its filled states, over all its element's atoms, and its marks are the means around their 10% and 90% points. Its count includes its share of the bonds, so a formally empty shell has one too.", "Energies are from the valence-band top, and states are counted down to −12 eV. A shell may have gaps between its marks, so its centre is a mean and needn't be a level. Weight in a distant band can pull a mark far out, and the centre too.", "The shares of the highest filled and the lowest empty state are means over any states that are degenerate with them. Those within 0.3 eV can differ, since a flatter band nearby can outweigh that state.", "The rest of the states lies in shells that aren't named, such as most elements' outer s, or in no orbital, as between the atoms. Most metals' empty p shells aren't projected on, so their neighbours' counts and shares take in part of that weight.", "The remaining notes are on the crystal's structure and ground state.", "r²SCAN puts Cu's and Ag's filled d levels too high, so such a compound's gap is typically 0.6 to 1.1 eV too narrow, and can close."], "caution": "Some of these results are doubtful; see the notes after them.", "values": {"filled_shells": {"Cu 3d": {"electrons_per_atom": 9.8, "centre_eV": -1.73, "lower_mark_eV": -3.6, "upper_mark_eV": -0.5}, "C 2p": {"electrons_per_atom": 2.1, "centre_eV": -6.44, "lower_mark_eV": -9.5, "upper_mark_eV": -3.6}, "N 2p": {"electrons_per_atom": 3.9, "centre_eV": -7.61, "lower_mark_eV": -11.2, "upper_mark_eV": -2.5}, "H 1s": {"electrons_per_atom": 0.5, "centre_eV": -9.38, "lower_mark_eV": -11.2, "upper_mark_eV": -5.1}, "S 3p": {"electrons_per_atom": 4.4, "centre_eV": -3.69, "lower_mark_eV": -7.2, "upper_mark_eV": -0.6}}, "shares_within_0.3_eV_of_the_valence_band_top_percent": {"Cu 3d": 49, "S 3p": 44, "N 2p": 2, "C 2p": 2, "the rest": 4}, "shares_within_0.3_eV_of_the_conduction_band_bottom_percent": {"C 2p": 43, "N 2p": 19, "S 3p": 18, "Cu 3d": 3, "H 1s": 1, "the rest": 16}, "shares_of_the_highest_filled_state_percent": {"Cu 3d": 43, "S 3p": 42, "N 2p": 5, "C 2p": 4, "the rest": 6}, "shares_of_the_lowest_empty_state_percent": {"C 2p": 43, "N 2p": 20, "S 3p": 17, "Cu 3d": 3, "H 1s": 1, "the rest": 16}}, "structure": {"cell": {"a": 5.922, "b": 6.651, "c": 9.5}, "sites": [["Cu", "4a", 0.0876, 0.2397, 0.1295], ["C", "4a", 0.0841, 0.0665, 0.7953], ["N", "4a", 0.0013, 0.0905, 0.6674], ["H", "4a", 0.0951, 0.0618, 0.5801], ["H", "4a", 0.1578, 0.6436, 0.846], ["S", "4a", 0.0889, 0.6066, 0.5619], ["S", "4a", 0.14, 0.0183, 0.3152]], "relaxed_in": "r²SCAN", "starting_structure": "a calculated one from the Materials Project"}, "ground_state": {"method": "r²SCAN", "program": "our DFT code", "energy_above_hull_meV_per_atom": 93, "magnetic_order": "none"}, "notes_on_the_results": {"notes": ["What a shell has below the lowest energy that is counted, as in the 2s bands of N, O and F, is left out, so its count can be short. That limit may run through a band here, so the marks and centres of N 2p and H 1s may depend on it."]}, "run_times": {"this_property": ["Our DFT code, r²SCAN single point with density of states (28 atoms, 60 k-points, 540-point k-mesh for the density of states): 77 s on 16 vCPUs (AMD EPYC)."]}}